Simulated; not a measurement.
{"material": "amorphous Al₈₄Nb₁₆ oxide", "family": "amorphous high-κ oxides", "design": {"base": "Al", "second": "Nb", "second_percent": 16, "third": null, "third_percent": 0, "fourth": null, "fourth_percent": 0, "nitrogen": 0}, "nominal_atomic_percent": {"Al": 31.58, "Nb": 6.02, "O": 62.41}, "method": "One cell of this glass, which learned potentials quenched from the melt and DFT then relaxed. One cell's values scatter about the glass's. Springs kept the hot anions from pairing. So fast a quench leaves more disorder than a real glass has, and the composition may really crystallise or unmix. VASP then calculated the cells in r²SCAN+rVV10 at one k-point, without spin. A cell counts as relaxed if no force is over 0.15 eV/Å. A learned potential proposes how the ions follow a strain or a field, and directions in which it slides are pinned. That can leave one cell's modulus a fifth too high. The moduli are Voigt's averages, an upper bound. Neighbours are counted within 1.32 times the cation's usual distance to its three nearest anions, and their means are over the cations. The mean bond length averages each kind of bond's median. The formation energy is from the elements' crystals and molecules, whose runs had their own cutoff and k-meshes, with no correction. The electrons' responses are plain r²SCAN's. The spectrum is of independent electrons on a finer mesh, with the empty bands raised by HSE06's shift. Tauc's line is fitted where α is 30,000 to 200,000 per cm, and no gap is given where it ends well below the cells' lowest transitions. The index is at 633 nm, from ε∞ in a finite field, with that spectrum's dispersion.", "check_against_measurements": {"summary": "Against measurements on dense films and bulk glasses of oxides and oxynitrides, this method's mean error, and its root-mean-square error in a change, were: density 1% low and 5% (45 cases); Young's modulus 18% low and 21% (29 cases); index 1% high and 3% (34 cases); dielectric constant κ 3% low and 37% (76 cases); Tauc gap 13% low and 23% (31 cases, and 1 with no value). Over amorphous materials of all sorts, they were 1% high and 2% for 50 bond lengths, and 1% high and 13% for 53 coordination numbers. No formation energy or thermal conductivity was compared.", "properties": {"density": {"bar": "met", "least_change_taken_as_resolved": "12%"}, "Young's modulus": {"bar": "missed, with an error in a change of 21% (23% among films), against a bar of 11% and 64% for predicting no change", "least_change_taken_as_resolved": "26%"}, "refractive index": {"bar": "missed, with an error in a change of 4.1% among films, against a bar of 3.5% and 19% for predicting no change", "least_change_taken_as_resolved": "7%"}, "dielectric constant κ": {"bar": "missed, with an error in a change of 37% (45% among films), against a bar of 15% and 90% for predicting no change", "least_change_taken_as_resolved": "57%"}, "Tauc gap": {"bar": "missed, with an error in a change of 23%, against a bar of 9% and 39% for predicting no change", "least_change_taken_as_resolved": "26%"}, "mean bond length": {"bar": "missed, with an error in a change of 2.7% among films, against a bar of 2% and 22% for predicting no change", "least_change_taken_as_resolved": "4%"}, "mean coordination number": {"bar": "missed, with an error in a change of 13% (15% among films), against a bar of 10% and 69% for predicting no change", "least_change_taken_as_resolved": "17%"}}}, "atoms_in_the_cell": {"Al": 32, "Nb": 6, "O": 63}, "density_g_per_cm3": 3.622, "youngs_modulus_gpa": 162.816, "mean_coordination": 4.842, "mean_bond_length_angstrom": 1.85, "formation_energy_ev_per_atom": -3.14, "bulk_modulus_gpa": 136.335, "shear_modulus_gpa": 62.575, "failures": [], "structure_from_the_learned_potential": {"cubic_cell_side_angstrom": 10.37, "positions_angstrom": {"Al": [[1.802, 8.371, 7.699], [8.186, 9.508, 5.796], [1.357, 9.479, 1.87], [8.804, 2.689, 9.202], [0.44, 4.56, 0.705], [4.707, 2.957, 2.735], [4.363, 5.429, 4.842], [2.513, 1.933, 1.031], [9.761, 8.159, 4.065], [7.365, 2.003, 1.457], [1.094, 5.454, 3.729], [8.882, 6.651, 2.041], [9.51, 9.792, 8.647], [5.714, 6.732, 6.875], [3.352, 5.793, 2.082], [6.412, 10.161, 10.094], [6.736, 7.629, 3.671], [8.814, 9.41, 1.395], [0.051, 1.544, 0.366], [5.194, 3.014, 10.031], [1.907, 0.888, 8.168], [0.926, 7.606, 10.359], [7.134, 4.459, 3.543], [3.349, 0.599, 3.614], [0.878, 10.009, 5.592], [5.022, 9.119, 5.465], [4.15, 6.221, 9.308], [4.393, 9.053, 8.558], [4.204, 8.172, 1.324], [8.858, 7.14, 7.05], [2.566, 7.952, 4.26], [6.232, 10.183, 3.068]], "Nb": [[3.838, 3.698, 7.451], [7.537, 4.111, 6.28], [7.389, 5.876, 9.882], [2.067, 2.749, 5.079], [6.073, 1.321, 7.141], [0.377, 5.198, 8.039]], "O": [[8.8, 2.418, 0.62], [0.339, 6.931, 7.203], [7.691, 2.886, 7.895], [10.082, 6.47, 3.522], [3.725, 9.37, 4.315], [6.657, 9.366, 4.647], [2.4, 2.222, 7.021], [0.775, 3.883, 4.518], [4.908, 0.539, 5.989], [2.506, 6.145, 4.617], [5.051, 1.102, 3.164], [7.61, 0.386, 2.158], [0.551, 8.712, 9.029], [2.946, 9.868, 8.031], [9.674, 9.815, 4.88], [2.283, 8.448, 0.776], [5.888, 10.303, 8.434], [1.79, 1.312, 9.877], [9.194, 5.189, 1.092], [8.277, 3.633, 4.673], [1.664, 5.232, 2.039], [5.69, 3.184, 6.666], [10.309, 0.082, 1.386], [3.182, 7.493, 8.58], [6.596, 4.156, 10.172], [9.982, 7.918, 1.116], [4.197, 6.443, 0.662], [8.541, 8.877, 7.475], [4.938, 9.103, 10.309], [1.103, 8.724, 3.467], [3.436, 7.413, 2.768], [7.403, 7.085, 0.792], [4.08, 4.466, 9.21], [3.551, 3.812, 5.431], [8.531, 7.69, 5.341], [10.172, 3.812, 9.353], [9.65, 1.133, 9.118], [5.71, 8.628, 2.401], [8.399, 8.37, 2.86], [5.377, 7.157, 4.925], [2.024, 4.615, 7.511], [5.158, 8.392, 7.055], [2.584, 0.409, 2.018], [8.832, 6.3, 8.756], [8.111, 9.623, 10.124], [1.06, 5.899, 9.89], [5.865, 6.562, 8.807], [0.564, 0.133, 7.246], [6.218, 1.521, 0.19], [4.367, 4.747, 3.072], [7.343, 6.006, 6.766], [7.416, 6.085, 3.07], [0.991, 2.861, 1.217], [1.845, 8.54, 5.9], [9.453, 4.525, 6.841], [4.432, 5.545, 6.782], [6.53, 3.18, 2.489], [1.84, 0.84, 4.744], [3.075, 2.453, 3.447], [4.045, 2.823, 1.04], [7.623, 0.744, 6.344], [4.565, 2.207, 8.544], [6.078, 4.685, 4.912]]}}, "structure_relaxed_by_dft": {"cubic_cell_side_angstrom": 10.365, "positions_angstrom": {"Al": [[1.799, 8.355, 7.693], [8.179, 9.514, 5.795], [1.367, 9.484, 1.877], [8.798, 2.685, 9.195], [0.435, 4.561, 0.702], [4.703, 2.955, 2.729], [4.356, 5.423, 4.847], [2.509, 1.938, 1.029], [9.755, 8.153, 4.064], [7.364, 1.999, 1.453], [1.091, 5.452, 3.729], [8.869, 6.649, 2.039], [9.524, 9.791, 8.632], [5.7, 6.727, 6.877], [3.353, 5.789, 2.085], [6.414, 10.148, 10.091], [6.733, 7.623, 3.682], [8.816, 9.4, 1.39], [0.054, 1.542, 0.365], [5.187, 3.008, 10.02], [1.913, 0.884, 8.167], [0.93, 7.605, 10.362], [7.124, 4.449, 3.538], [3.356, 0.607, 3.622], [0.885, 9.998, 5.587], [5.021, 9.126, 5.466], [4.146, 6.213, 9.305], [4.394, 9.048, 8.554], [4.206, 8.165, 1.327], [8.84, 7.14, 7.051], [2.574, 7.947, 4.257], [6.233, 10.174, 3.062]], "Nb": [[3.824, 3.689, 7.449], [7.549, 4.11, 6.269], [7.392, 5.868, 9.877], [2.052, 2.745, 5.077], [6.072, 1.325, 7.141], [0.371, 5.209, 8.038]], "O": [[8.8, 2.41, 0.62], [0.337, 6.947, 7.2], [7.702, 2.881, 7.874], [10.07, 6.467, 3.523], [3.727, 9.37, 4.311], [6.654, 9.364, 4.643], [2.403, 2.212, 7.018], [0.77, 3.884, 4.501], [4.9, 0.545, 5.987], [2.506, 6.143, 4.612], [5.057, 1.105, 3.159], [7.61, 0.38, 2.148], [0.557, 8.706, 9.032], [2.946, 9.86, 8.027], [9.673, 9.803, 4.882], [2.284, 8.446, 0.784], [5.895, 10.295, 8.43], [1.793, 1.304, 9.875], [9.178, 5.19, 1.085], [8.267, 3.61, 4.653], [1.663, 5.236, 2.037], [5.679, 3.193, 6.687], [10.31, 0.08, 1.386], [3.179, 7.481, 8.569], [6.597, 4.142, 10.145], [9.97, 7.903, 1.114], [4.195, 6.435, 0.663], [8.537, 8.883, 7.469], [4.936, 9.091, 10.303], [1.102, 8.72, 3.465], [3.438, 7.409, 2.767], [7.385, 7.076, 0.795], [4.079, 4.459, 9.208], [3.535, 3.816, 5.423], [8.509, 7.686, 5.336], [10.151, 3.822, 9.345], [9.651, 1.134, 9.112], [5.708, 8.618, 2.404], [8.394, 8.366, 2.858], [5.372, 7.149, 4.929], [2.017, 4.604, 7.52], [5.155, 8.391, 7.051], [2.586, 0.421, 2.022], [8.84, 6.314, 8.757], [8.113, 9.614, 10.115], [1.064, 5.899, 9.886], [5.857, 6.56, 8.806], [0.566, 0.122, 7.244], [6.216, 1.517, 0.186], [4.373, 4.743, 3.073], [7.326, 5.999, 6.778], [7.412, 6.08, 3.08], [0.992, 2.871, 1.205], [1.856, 8.532, 5.895], [9.443, 4.56, 6.818], [4.42, 5.535, 6.784], [6.522, 3.175, 2.481], [1.848, 0.833, 4.741], [3.078, 2.458, 3.452], [4.041, 2.822, 1.035], [7.624, 0.756, 6.331], [4.544, 2.188, 8.545], [6.078, 4.679, 4.92]]}}, "run_times": ["melt and quench on the learned potential PET-MAD-S 1.6 (with VASP's single points, to correct its pressure), 6 runs (101 atoms): 6,741 to 7,530 s each on 4 vCPUs (AMD EPYC).", "r²SCAN+rVV10 relaxation in VASP, 6 runs (101 atoms): 221 to 521 s each on 16 vCPUs (AMD EPYC, Intel Xeon).", "r²SCAN response to a field in VASP, 4 runs (101 atoms): 921 to 1,797 s each on 16 vCPUs (AMD EPYC).", "r²SCAN+rVV10 force constants in VASP, 4 runs (101 atoms): 403 to 624 s each on 16 vCPUs (AMD EPYC, Intel Xeon).", "r²SCAN+rVV10 elastic constants in VASP, 6 runs (101 atoms): 590 to 994 s each on 16 vCPUs (AMD EPYC, Intel Xeon).", "HSE06 levels in VASP, 4 runs (101 atoms): 103 to 301 s each on 16 vCPUs (AMD EPYC, Intel Xeon).", "r²SCAN optical spectrum in VASP, 4 runs (101 atoms): 415 to 740 s each on 16 vCPUs (AMD EPYC, Intel Xeon)."]}